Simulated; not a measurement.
{"formula": "InTaO4", "space_group": "P2/c", "property": "the band gap in LAK, TASK, mTASK or HLE17, semilocal stand-ins for a hybrid", "method": {"name": "a meta-GGA made for gaps, starting from the crystal as relaxed in r²SCAN", "program": "VASP 6.6.1", "settings": {"functional": "LAK"}, "run_in": "LAK", "in_general": "Each meta-GGA is self-consistent on the ground state's structure and magnetic order, without spin–orbit coupling. In our tests against measured gaps, mean errors for s–p semiconductors and wide-gap insulators were: TASK +0.1 and −0.5 eV, mTASK +0.4 and +0.5, LAK −0.2 and −2.4, HLE17 −0.3 and −1.7, and r²SCAN −0.6 and −2.5. All were low for oxides with empty d shells, and TASK averaged −0.7 in oxides and fluorides. VASP gives the levels, and our own scripts find the band edges. Any check in GPAW calls Libxc through a wrapper of our own for LAK and HLE17, and makes some of its PAW files afresh."}, "values": {"band_gap_in_LAK_in_eV": 4.52, "excess_of_the_least_direct_gap_over_the_band_gap_in_LAK_in_eV": 0.19}, "structure": {"cell": {"a": 4.843, "b": 5.799, "c": 5.168, "beta": 91.31}, "sites": [["In", "2e", 0, 0.1772, 0.25], ["Ta", "2f", 0.5, 0.6733, 0.25], ["O", "4g", 0.2404, 0.1202, 0.5994], ["O", "4g", 0.2856, 0.3969, 0.0633]], "relaxed_in": "r²SCAN", "starting_structure": "a measured one from the Crystallography Open Database"}, "notes_on_the_results": {"notes": ["Band gap in LAK, by VASP, on the structure that r²SCAN gave: 4.52 eV, indirect, from a point near k = (0.32, 0, −0.26) to a point near k = (0.13, 0, 0.45). The least direct gap is 4.71 eV, at a point near k = (0.07, 0, 0.38). Here k is in the reciprocal axes of the conventional cell.", "Band gap in r²SCAN itself, by our DFT code in the ground state: 4.26 eV, indirect, from a point near k = (0.33, 0, −0.26) to a point near k = (0.13, 0, 0.45)."]}, "run_times": {"this_calculation": ["VASP, LAK ground state and band-edge search (12 atoms, 72 k-points): 5.5 min on 16 vCPUs (AMD EPYC)."]}}